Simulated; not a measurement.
{"formula": "Sr3GaN3", "space_group": "P6_3/m", "property": "orbital make-up of the electronic states", "method": {"name": "r²SCAN, with Löwdin's projections of the states", "program": "our DFT code", "known_error": "In our tests on 61 crystals, our DFT code and VASP agreed within 0.05 eV on a centre and 1 point on a share nine times in ten, but another choice of orbitals often changes a share by 10 to 60% of itself, and typically moves a centre by 0.1 eV, or by 0.3 for an early metal's d and 0.7 for a metal's p."}, "notes": ["Our DFT code projects the states on free atoms' orbitals, made orthogonal by Löwdin's method, and our own script averages over energy, so counts and shares are approximate.", "A shell's centre is the mean energy of the middle 80% of its filled states, over all its element's atoms, and its marks are the means around their 10% and 90% points. Its count includes its share of the bonds, so a formally empty shell has one too.", "Energies are from the valence-band top, and states are counted down to −12 eV, or −17 for Ga 4s. A shell may have gaps between its marks, so its centre is a mean and needn't be a level. Weight in a distant band can pull a mark far out, and the centre too.", "The shares of the highest filled and the lowest empty state are means over any states that are degenerate with them. Those within 0.3 eV can differ, since a flatter band nearby can outweigh that state.", "The empty d shell of Sr is projected on for the shares, and not for the counts.", "The d shell of Sr is wide enough to take in part of the neighbours' states, so its weight in the filled states can be too high."], "caution": "Some of these results are doubtful; see the notes after them.", "structure": {"cell": {"a": 7.569, "c": 5.408}, "sites": [["Sr", "6h", 0.358, 0.072, 0.25], ["Ga", "2c", "1/3", "2/3", 0.25], ["N", "6h", 0.0956, 0.693, 0.25]], "relaxed_in": "r²SCAN", "starting_structure": "a measured one from the Crystallography Open Database"}, "values": {"filled_shells": {"Ga 4s": {"electrons_per_atom": 1.0, "centre_eV": -7.15, "lower_mark_eV": -14.4, "upper_mark_eV": -4.4}, "Ga 4p": {"electrons_per_atom": 1.6, "centre_eV": -4.07, "lower_mark_eV": -11.8, "upper_mark_eV": -1.7}, "N 2p": {"electrons_per_atom": 4.6, "centre_eV": -1.12, "lower_mark_eV": -3.1, "upper_mark_eV": -0.3}}, "shares_within_0.3_eV_of_the_valence_band_top_percent": {"N 2p": 85, "Sr 4d": 10, "the rest": 5}, "shares_within_0.3_eV_of_the_conduction_band_bottom_percent": {"Sr 4d": 22, "N 2p": 13, "Ga 4s": 3, "the rest": 62}, "shares_of_the_highest_filled_state_percent": {"N 2p": 88, "Sr 4d": 7, "the rest": 4}, "shares_of_the_lowest_empty_state_percent": {"Sr 4d": 22, "N 2p": 6, "Ga 4s": 3, "the rest": 69}}, "ground_state": {"method": "r²SCAN", "program": "our DFT code", "energy_above_hull_meV_per_atom": 0, "magnetic_order": "none"}, "notes_on_the_results": {"notes": ["What a shell has below the lowest energy that is counted, as in the 2s bands of N, O and F, is left out, so its count can be short. That limit may run through a band here, so the marks and centres of Ga 4p may depend on it.", "The rest of the states lies in shells that aren't named, such as most elements' outer s, or in no orbital, as between the atoms. At the conduction-band bottom it is so large that the named shells are a poor description. Most metals' empty p shells aren't projected on, so their neighbours' counts and shares take in part of that weight.", "The remaining notes are on the crystal's structure and ground state.", "At its size, the gap in r²SCAN is typically 20 to 40% too narrow, by our tests, and can be under half the real one."]}, "run_times": {"this_property": ["Our DFT code, r²SCAN single point with density of states, 2 runs (14 atoms, 150 k-points, 810-point k-mesh for the density of states): 9 to 23 s each on 16 vCPUs.", "Of these, the runs added for the analysis of the shells used 2.4 vCPU-minutes.", "Of these, the runs added for the analysis of the band edges used 6.1 vCPU-minutes."]}}